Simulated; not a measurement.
{"formula": "MgZn3Se4", "space_group": "P-43m", "property": "a dopant's or impurity's charge states, levels and formation energy", "of": {"defect": "interstitial N"}, "series": ["Guests between the atoms in MgZn3Se4 (P-43m)", "N between the atoms in different crystals"], "results": {"r²SCAN": {"method": {"name": "r²SCAN supercell at one k-point, searched from several starting structures in PBEsol, corrected for its size, and set against HSE06's band edges, with the energies of the states that are stable or nearly so from a larger supercell of 96 atoms", "program": "VASP 6.6.1 for the supercells and the alignment of the band edges, and our DFT code for the host's permittivities, gap in HSE06 and competing phases, with our own scripts for the search, the relaxations and the size correction", "known_error": "As it's run here, against 10 measured levels of interstitials (all in Si or Ge), this method was 0.08 eV off on average, or 7% of the gap (18% at worst), where guessing mid-gap is 27% off. Any that it didn't find in the gap (2) count as at its edge. That passed our mark. The tests of the method as it's run here weren't blind: the calculation, and our rules for which values count, were refined after results on those cases had been seen, though nothing was fitted to them. Formation energies were checked only for 8 interstitial 3d metals in Si, and were 0.43 eV (16%) from measured ones on average, and mostly too low.", "formation_energies": "They are VASP's, all raised by 0.12 eV, which is our DFT code's difference from it on single points at a charge of 0, each with its own elements. That is because VASP's PAW files here are lighter."}, "values": {"host_band_gap_in_HSE06_eV": 2.64, "stable_charges": [1, 0, -1], "transition_levels": [{"charges": "+1/0", "above_valence_band_eV": 0.77, "below_conduction_band_eV": 1.87}, {"charges": "0/-1", "above_valence_band_eV": 1.81, "below_conduction_band_eV": 0.82}], "formation_energy_with_fermi_level_at_valence_band_top_eV": {"+3": 4.16, "+2": 3.95, "+1": 3.6, "0": 4.37, "-1": 6.18, "-2": 9.39, "-3": 12.25}, "formation_energy_with_fermi_level_in_mid_gap_eV": 4.37, "growth_for_these_energies": {"favours_the_defect": "most", "chemical_potentials_from_elements_at_0_K_eV": {"N": -1.03}, "in_equilibrium_with": ["N₂ gas at 1000 K and 1 bar"]}, "unpaired_electrons": {"+1": 2, "0": 1, "-1": 0}, "capture_of_a_carrier": {"charge_before": -1, "captures": "hole", "zero_phonon_line_eV": 1.81, "relaxation_energy_eV": 0.96, "mean_phonon_energy_meV": null, "huang_rhys_factor": null, "classical_barrier_to_nonradiative_capture_eV": null, "emission_peak_if_radiative_eV": 0.86, "emission_width_at_300_K_eV": null}}, "bader_charges": {"method": "Bader's partition of r²SCAN's density in our DFT code, on VASP's structures and spins, in units of e. They are usually much smaller than formal charges.", "by_the_cell's_charge": {"+1": {"guest": -1.13, "nearest_neighbours": [{"element": "Mg", "count": 1, "mean_charge": 1.67, "in_the_perfect_crystal": 1.64}, {"element": "Zn", "count": 1, "mean_charge": 0.95, "in_the_perfect_crystal": 0.84}, {"element": "Se", "count": 1, "mean_charge": 0.31, "in_the_perfect_crystal": -1.04}]}, "0": {"guest": -1.13, "nearest_neighbours": [{"element": "Mg", "count": 1, "mean_charge": 1.67, "in_the_perfect_crystal": 1.64}, {"element": "Zn", "count": 1, "mean_charge": 0.94, "in_the_perfect_crystal": 0.84}, {"element": "Se", "count": 1, "mean_charge": -0.17, "in_the_perfect_crystal": -1.04}]}, "−1": {"guest": -1.43, "nearest_neighbours": [{"element": "Mg", "count": 1, "mean_charge": 1.67, "in_the_perfect_crystal": 1.64}, {"element": "Zn", "count": 2, "mean_charge": 0.94, "in_the_perfect_crystal": 0.84}, {"element": "Se", "count": 1, "mean_charge": -0.42, "in_the_perfect_crystal": -1.04}]}}}, "second_code": {"method": "Our DFT code repeated the stable states in r²SCAN as single points on VASP's structures and spins, with its own PAW files and its own energies of the elements. It then searched each for a lower electronic state, with the spin free and the atoms held. The structures, the band edges, any change in a larger supercell and any hydrogen-like estimate are taken from the first calculation, so those aren't checked.", "levels_above_valence_band": {"(+1/0)": {"VASP_eV": 0.77, "dft_eV": 0.77, "difference_as_percent_of_the_gap": 0.2}, "(0/−1)": {"VASP_eV": 1.81, "dft_eV": 1.79, "difference_as_percent_of_the_gap": -0.9}}, "formation_energy_from_the_elements_in_mid_gap": {"VASP_eV": 3.22, "dft_eV": 3.33, "difference_as_percent": 3.7}, "search_by_charge": {"+1": "It found no state more than 0.05 eV lower.", "0": "It found no state more than 0.05 eV lower.", "−1": "It found no state more than 0.05 eV lower."}}, "g0w0": {"method": "Our DFT code ran G₀W₀ from r²SCAN, without spin–orbit coupling, on the host's own cell, with a k-mesh of 3×3×3, and on the defect's closed shells, with the supercell's 48 sites and one k-point. A closed shell's quasiparticle gives the level with the atoms held, and our own code corrects that for the cell's size, taking its charge as a point. VASP's energy of the relaxation that follows is added where an electron leaves, and subtracted where one arrives. A level that takes several electrons at once is the mean of its steps. These levels weren't converged in the cell's size or checked against measurements, and a d or f level can depend strongly on the functional from which G₀W₀ starts.", "host's_gap_eV": 3.07, "levels": {"(0/−1)": {"r²SCAN's_level_as_percent_of_HSE06's_gap": 69, "G₀W₀'s_level_above_its_valence_band_eV": 2.04, "as_percent_of_its_gap": 66, "steps": [{"from_charge": -1, "to_charge": 0, "G₀W₀'s_level_with_the_atoms_held_eV": 1.05, "r²SCAN's_relaxation_energy_eV": 0.96, "change_in_a_larger_supercell_eV": 0.03}]}}}}, "HSE06": {"method": {"name": "HSE06 supercell at one k-point, with the atoms relaxed from where r²SCAN left them after a search in PBEsol, and corrected for its size, with r²SCAN's changes of energy in a larger supercell of 96 atoms", "program": "Our DFT code, after the semilocal runs in VASP 6.6.1, with our own scripts for the search, the relaxations and the size correction", "known_error": "As it's run here, against 9 measured levels of interstitials (all in Si or Ge), this method was 0.13 eV off on average, or 12% of the gap (28% at worst), where guessing mid-gap is 26% off. Any that it didn't find in the gap (2) count as at its edge. That missed our pass mark, since it lacked over a fifth of the levels. It gave no value for 1 more. The tests of the method as it's run here weren't blind: the calculation, and our rules for which values count, were refined after results on those cases had been seen, though nothing was fitted to them."}, "values": {"host_band_gap_eV": 2.64, "stable_charges": [1, 0, -1], "transition_levels": [{"charges": "+1/0", "above_valence_band_eV": 0.73, "below_conduction_band_eV": 1.9}, {"charges": "0/-1", "above_valence_band_eV": 1.78, "below_conduction_band_eV": 0.86}], "capture_of_a_carrier": {"charge_before": -1, "captures": "hole", "zero_phonon_line_eV": 1.78, "relaxation_energy_eV": 0.96, "mean_phonon_energy_meV": null, "huang_rhys_factor": null, "classical_barrier_to_nonradiative_capture_eV": null, "emission_peak_if_radiative_eV": 0.81, "emission_width_at_300_K_eV": null}}}, "DD-RSH-CAM": {"method": {"name": "DD-RSH-CAM supercell at one k-point, with the atoms relaxed from where r²SCAN left them after a search in PBEsol, and corrected for its size, with r²SCAN's changes of energy in a larger supercell of 96 atoms", "program": "Our DFT code, after the semilocal runs in VASP 6.6.1, with our own scripts for the search, the relaxations and the size correction", "known_error": "As it's run here, against 9 measured levels of interstitials (all in Si or Ge), this method was 0.23 eV off on average, or 20% of the gap (54% at worst), and mostly too high, where guessing mid-gap is 26% off. Any that it didn't find in the gap (2) count as at its edge. That missed our pass mark, since it lacked over a fifth of the levels. It gave no value for 1 more. The tests of the method as it's run here weren't blind: the calculation, and our rules for which values count, were refined after results on those cases had been seen, though nothing was fitted to them."}, "values": {"host_band_gap_eV": 3.37, "stable_charges": [3, 1, 0, -1], "further_charges_may_be_stable": true, "transition_levels": [{"charges": "+3/+1", "above_valence_band_eV": 0.01, "below_conduction_band_eV": 3.37}, {"charges": "+1/0", "above_valence_band_eV": 1.07, "below_conduction_band_eV": 2.3}, {"charges": "0/-1", "above_valence_band_eV": 2.28, "below_conduction_band_eV": 1.09}], "capture_of_a_carrier": {"charge_before": -1, "captures": "hole", "zero_phonon_line_eV": 2.28, "relaxation_energy_eV": 1.09, "mean_phonon_energy_meV": null, "huang_rhys_factor": null, "classical_barrier_to_nonradiative_capture_eV": null, "emission_peak_if_radiative_eV": 1.18, "emission_width_at_300_K_eV": null}}}}, "agreement": "The functionals r²SCAN, HSE06 and DD-RSH-CAM agree that this defect can turn positive (a donor level) or negative (an acceptor level), but not on its charges: in r²SCAN and HSE06 it is stable at a charge of +1, 0 and −1; in DD-RSH-CAM at +3, +1, 0 and −1. A level counts here however deep it is, and needn't dope the crystal. Further charges may be stable in DD-RSH-CAM. Of the levels that can be compared, (+1/0) differs most: r²SCAN, HSE06 and DD-RSH-CAM put it 29%, 28% and 32% of the way up their gaps, and differ by 4% of the gap. These results aren't independent: the hybrids start from r²SCAN's structures and spins, or from each other's, and try no other charge, and r²SCAN takes HSE06's band edges.", "formation_energy_from_the_elements_in_mid_gap": {"about": "The guest comes from its element at 0 K, and any atom that it replaces returns to its own, so no compound limits their chemical potentials. The Fermi level is in the middle of HSE06's gap, and each method has its own lowest charge there. The elements have r²SCAN's structures and magnetic orders in each method, but for weak moments and moves worth under 0.05 eV, and any change that r²SCAN found in a larger supercell is added in each. Unless it's noted otherwise, the r²SCAN and rev-vdW-DF2 values are VASP's, shifted by our DFT code's difference from it on single points in r²SCAN. The HSE06 value comes from the same code and supercells as its levels, with no dispersion forces. The rev-vdW-DF2 value comes from single points in VASP on r²SCAN's structures and spins, at each charge within 0.5 eV of the lowest in r²SCAN. HSE06's and rev-vdW-DF2's formation energies haven't been checked against measurements.", "r²SCAN": {"program": "VASP, shifted towards our DFT code", "charge": 0, "energy_eV": 3.33}, "HSE06": {"program": "our DFT code", "charge": 0, "energy_eV": 3.62, "by_charge_with_fermi_level_at_valence_band_top_eV": {"+1": 2.88, "0": 3.62, "−1": 5.39}}, "rev-vdW-DF2": {"program": "VASP, shifted towards our DFT code", "charge": 0, "energy_eV": 3.27}, "agreement": {"on_the_sign": "they agree", "spread_eV": 0.35, "spread_as_percent_of_the_mean_size": 10}}, "explaining_quantities": {"about": "These are for the first supercell, and the charges that came out stable, except those whose energy is only an estimate. Each functional relaxes from the last one's structure, and stops once it's predicted to gain under 8 meV more (16 in r²SCAN, after its first step), so distances may be a few hundredths of an Å off its own minimum, or still the last one's. One k-point can split bonds that should be equal, by as much as 6% for a soft centre in a narrow gap, and so a splitting of that size doesn't show a real distortion. A guest's move off its site may be false too. Orbitals are Kohn–Sham ones at the supercell's one k-point, which misses the band edges, and count from that functional's own valence-band top with no correction for the cell's charge, so they aren't transition levels. The nearest atoms needn't all be bonded.", "host_band_edges_on_r²SCAN's_structure_with_the_mean_potentials_aligned": {"r²SCAN": {"valence_band_top_eV": 0.0, "conduction_band_bottom_eV": 2.13}, "HSE06": {"valence_band_top_eV": -0.35, "conduction_band_bottom_eV": 2.29}}, "host_static_permittivity_in_r²SCAN_principal_values": [8.8, 8.8, 8.8], "r²SCAN": {"moments_and_shares": "within VASP's atomic spheres", "by_charge": {"+1": {"nearest_atoms_Å": {"Se": [1.75, 3.47], "Zn": [2.01], "Mg": [2.09]}, "largest_move_of_a_host_atom_Å": 0.76, "the_cell's_moment_μB": 2, "moment_on_the_guest_μB": 0.64, "highest_filled_orbital": {"eV": -0.29, "percent_on_the_guest": 14}, "lowest_empty_orbital": {"eV": 0.76, "percent_on_the_guest": 24}}, "0": {"nearest_atoms_Å": {"Se": [1.84, 3.34], "Zn": [1.93], "Mg": [2.06]}, "largest_move_of_a_host_atom_Å": 0.8, "the_cell's_moment_μB": 1, "moment_on_the_guest_μB": 0.51, "highest_filled_orbital": {"eV": 0.47, "percent_on_the_guest": 26}, "lowest_empty_orbital": {"eV": 1.62, "percent_on_the_guest": 56}}, "-1": {"nearest_atoms_Å": {"Zn": [1.93, 1.97], "Se": [1.97], "Mg": [2.09]}, "largest_move_of_a_host_atom_Å": 1.32, "the_cell's_moment_μB": 0, "highest_filled_orbital": {"eV": 0.69, "percent_on_the_guest": 24}, "lowest_empty_orbital": {"eV": 3.33, "percent_on_the_guest": 9}}}}, "HSE06": {"moments_and_shares": "Hirshfeld's and Voronoi's, in our DFT code", "by_charge": {"+1": {"nearest_atoms_Å": {"Se": [1.73, 3.48], "Zn": [2.03], "Mg": [2.09]}, "largest_move_of_a_host_atom_Å": 0.77, "the_cell's_moment_μB": 2, "moment_on_the_guest_μB": 0.8, "highest_filled_orbital": {"eV": -0.35, "percent_on_the_guest": 9}, "lowest_empty_orbital": {"eV": 1.43, "percent_on_the_guest": 22}}, "0": {"nearest_atoms_Å": {"Se": [1.83, 3.35], "Zn": [1.93], "Mg": [2.06]}, "largest_move_of_a_host_atom_Å": 0.8, "the_cell's_moment_μB": 1, "moment_on_the_guest_μB": 0.67, "highest_filled_orbital": {"eV": 0.37, "percent_on_the_guest": 22}, "lowest_empty_orbital": {"eV": 2.31, "percent_on_the_guest": 58}}, "-1": {"nearest_atoms_Å": {"Zn": [1.94, 1.97], "Se": [1.95], "Mg": [2.08]}, "largest_move_of_a_host_atom_Å": 1.33, "the_cell's_moment_μB": 0, "highest_filled_orbital": {"eV": 0.67, "percent_on_the_guest": 20}, "lowest_empty_orbital": {"eV": 3.96, "percent_on_the_guest": 6}}}}, "DD-RSH-CAM": {"moments_and_shares": "Hirshfeld's and Voronoi's, in our DFT code", "by_charge": {"+3": {"nearest_atoms_Å": {"Se": [1.64], "Zn": [2.15, 2.16, 3.54]}, "largest_move_of_a_host_atom_Å": 2.07, "the_cell's_moment_μB": 0, "highest_filled_orbital": {"eV": -0.31, "percent_on_the_guest": 1}, "lowest_empty_orbital": {"eV": 2.44, "percent_on_the_guest": 16}}, "+1": {"nearest_atoms_Å": {"Se": [1.73, 3.48], "Zn": [2.03], "Mg": [2.09]}, "largest_move_of_a_host_atom_Å": 0.76, "the_cell's_moment_μB": 2, "moment_on_the_guest_μB": 0.89, "highest_filled_orbital": {"eV": -0.4, "percent_on_the_guest": 5}, "lowest_empty_orbital": {"eV": 2.06, "percent_on_the_guest": 21}}, "0": {"nearest_atoms_Å": {"Se": [1.83, 3.35], "Zn": [1.94], "Mg": [2.06]}, "largest_move_of_a_host_atom_Å": 0.79, "the_cell's_moment_μB": 1, "moment_on_the_guest_μB": 0.73, "highest_filled_orbital": {"eV": 0.4, "percent_on_the_guest": 20}, "lowest_empty_orbital": {"eV": 3.29, "percent_on_the_guest": 58}}, "-1": {"nearest_atoms_Å": {"Se": [1.93], "Zn": [1.94, 1.98], "Mg": [2.06]}, "largest_move_of_a_host_atom_Å": 1.3, "the_cell's_moment_μB": 0, "highest_filled_orbital": {"eV": 0.77, "percent_on_the_guest": 19}, "lowest_empty_orbital": {"eV": 4.66, "percent_on_the_guest": 6}}}}}, "structure": {"host": {"relaxed_in": "r²SCAN", "relaxed_by": "our DFT code", "cell": {"a": 5.738}, "sites": [["Mg", "1a", 0, 0, 0], ["Zn", "3c", 0, 0.5, 0.5], ["Se", "4e", 0.2562, 0.2562, 0.2562]], "starting_structure": "an ordered model of a disordered alloy, made by putting other elements into a structure from the Materials Project or the Crystallography Open Database and relaxing it with the learned potential PET-OMat"}, "defect_in_r²SCAN": {"supercell_vectors_Å": [[-5.738, -5.738, 5.738], [-5.738, 5.738, 5.738], [-5.738, 0.0, -11.475]], "the_16_nearest_atoms_from_the_guest_by_charge_Å": {"+1": [["Se", 0.11, 0.09, 1.74], ["Zn", -1.32, -1.32, -0.74], ["Mg", 1.41, 1.4, -0.64], ["Se", 0.09, -2.81, -2.04], ["Se", -2.8, 0.06, -2.06], ["Se", 3.02, 0.02, -2.0], ["Se", 0.04, 3.0, -2.02], ["Zn", -1.65, 1.78, 2.71], ["Zn", 1.8, -1.65, 2.74], ["Se", -2.64, -2.66, 0.93], ["Zn", 1.54, -1.36, -3.4], ["Zn", -1.36, 1.54, -3.41], ["Se", -2.74, 2.96, 0.94], ["Se", 2.86, 2.85, 0.97], ["Se", 2.99, -2.78, 1.01], ["Mg", 1.45, -4.22, -0.42]], "0": [["Se", 0.48, 0.3, 1.75], ["Zn", -1.21, -1.39, -0.56], ["Mg", 1.43, 1.41, -0.47], ["Se", -2.71, 0.01, -1.95], ["Se", 0.17, -2.86, -1.94], ["Zn", -1.4, 1.64, 2.73], ["Se", 3.06, 0.01, -1.84], ["Se", 0.13, 3.01, -1.92], ["Zn", 1.68, -1.58, 2.78], ["Zn", -1.27, 1.49, -3.26], ["Se", -2.58, -2.72, 1.06], ["Zn", 1.63, -1.41, -3.26], ["Se", -2.63, 2.93, 1.07], ["Se", 3.03, -2.78, 1.14], ["Se", 3.0, 2.91, 1.05], ["Mg", -4.1, 1.45, -0.4]], "-1": [["Zn", 0.91, -1.52, 0.78], ["Zn", -1.39, 0.95, 1.02], ["Se", -1.33, -0.31, -1.42], ["Mg", 0.91, 0.9, -1.65], ["Se", 2.58, -0.46, 2.32], ["Se", -0.31, 2.62, 2.43], ["Se", 2.55, 2.52, -0.51], ["Zn", -2.01, -2.35, -2.29], ["Se", -3.13, -0.42, 2.2], ["Se", -0.41, -3.19, 2.19], ["Se", -3.07, 2.52, -0.4], ["Se", 2.45, -3.16, -0.46], ["Mg", 1.14, 1.04, 3.78], ["Zn", 3.91, 1.02, 0.89], ["Se", 2.46, -0.41, -3.33], ["Zn", 1.11, 3.92, 0.89]]}}}, "notes": {"on all the methods": ["Charges from +3 to −3 were calculated, in a supercell of 48 atoms whose images lie 9.9 Å apart. There, at one mean-value k-point, away from Γ, VASP relaxed 165 defect structures with PBEsol, and then, with r²SCAN, the best at each charge that the defect held. A relaxation stops, often at its first step in the second functional, once it is predicted to gain under 4 meV more in the first or 8 meV in the second (16 after its first step), and that gain is counted. One that runs out of steps may have up to 50 meV left. The size correction (after Kumagai and Oba) uses a static permittivity of 8.8. Of the structures in PBEsol, 96 began from random places, at charges of +2, +1, 0 and −1. An earlier best structure at each such charge was also relaxed further in PBEsol, towards a tolerance of 0.2 meV. Where PBEsol left other forms near the best there, the lowest few were relaxed in r²SCAN too. Last, eleven in PBEsol began from the best structure of a nearby charge. That stage, with its finds carried to nearby charges, lowered the first supercell's own state by 0.06 eV at −1.", "Only its likeliest places and some random ones were calculated, so a lower one may have been missed.", "A guest that takes a host atom's site, and leaves that atom between the others, can count as this defect too, but the search often misses such forms. The values aren't compared with those of the two as separate defects, which may cost less.", "Only the nearest neighbours are listed, so longer bonds may be left out.", "Every value leaves out spin–orbit coupling, which in r²SCAN narrows the host's gap by 0.12 eV (6%).", "The host was relaxed with its symmetry kept. On a coarser k-mesh that both codes took, VASP's gap with the supercell's PAW files differs from our DFT code's in HSE06 by −0.017 eV (−0.7%), and in DD-RSH-CAM by −0.040 eV (−1.2%).", "DD-RSH-CAM's share of exact exchange comes from the electronic permittivity in r²SCAN, and wasn't made self-consistent. Fitted to the screening in the random-phase approximation on r²SCAN's bands, its inverse range is 1.21 Å⁻¹.", "The search can still miss a lower structure. In 91 settled defects of a random sample, twelve further random starting structures at each charge that they held lowered the least energy at some Fermi level by over 0.1 eV in 11, in r²SCAN's first supercell. The median of those falls was 0.4 eV (17% of the gap), and the largest 1.9 eV. Counting unstable charges too, 27 of 424 states fell by over 0.1 eV. This record's search had one more round than was tested there, and how often that still misses a structure wasn't measured.", "At a charge of −1, the search's last stage replaced its earlier state, for a gain of under 0.5 eV. That earlier state could still be the lower in a larger supercell or a hybrid.", "To scale any error here, 0.1 eV is 3.8% of this crystal's gap in HSE06. The tests and other runs of ours that the methods' notes cite mostly used earlier builds of the programs."], "on r²SCAN": ["Aligned by the mean electrostatic potential, HSE06's valence-band top lies 0.35 eV below r²SCAN's, and its conduction-band bottom 0.17 eV above r²SCAN's, whose gap is 2.13 eV with the supercell's settings. Unless it is said below, a deep level stays put while those edges move, so its depth changes by that edge's shift.", "With r²SCAN, VASP also relaxed the states that are stable or nearly so in a larger supercell, of 96 atoms whose images lie 14.1 Å apart, and corrected them likewise. That changed their energies by −0.01 eV at +1, 0.00 eV at 0 and +0.03 eV at −1. The results include those changes, while the structures and the relaxation that follows a capture are the first cell's. Any other charge takes the change of the nearest one that was repeated. Counting from the valence-band top, the first cell alone gave (+1/0) at 0.75 eV; (0/−1) at 1.78 eV.", "At a charge of −1, it has 2 Zn at 1.93 to 1.97 Å, 1 Se at 1.97 Å and 1 Mg at 2.09 Å, and one Se atom has moved 1.3 Å away from it. At a charge of 0, with one unpaired electron and 74% of the atoms' spin on one N, it has 1 Se at 1.84 Å, 1 Zn at 1.93 Å and 1 Mg at 2.06 Å, and one Se atom has moved 0.8 Å away from it. At a charge of +1, with two unpaired electrons and 77% of the atoms' spin on one N and one Se, it has 1 Se at 1.75 Å, 1 Zn at 2.01 Å and 1 Mg at 2.09 Å, and one Se atom has moved 0.8 Å away from it.", "At a charge of +3 it or the atoms near it can rearrange, but the best such structure that was found misses being stable by 0.56 eV where it comes nearest: it has 1 Se at 1.69 Å, and one Mg atom has moved 2.0 Å away from it, and two Se have formed a bond of 2.82 Å.", "From its element at 0 K, whatever else that would form, it costs 1.03 eV less.", "At a charge of −1 the defect can capture a hole from the valence-band top, which frees 1.81 eV. The atoms then move, by 12.5 amu^½ Å in mass-weighted distance, and give 0.96 eV to phonons, so the emission peaks at 0.86 eV. Of that relaxation, 0.10 eV is the correction for the cell's size, mostly for the ions' polarisation beyond it. The motion and its forces are only those within the cell. Any error in HSE06's gap passes into these energies. So this capture's relaxation probably includes a step from one well to another, which one pair of parabolas doesn't describe, and no phonon energy, Huang–Rhys factor, barrier or width is given. In our tests of an earlier version of this method in GaN, emission peaks were 0.15 to 0.9 eV too low, or 4 to 26% of its gap.", "N₂ is taken as no richer than at 1000 K and 1 bar, and all else is at 0 K.", "The size correction reaches 1.6 eV in the first supercell, so the energy at a charge of −3 is less sure. HSE06 often makes so wide a gap too narrow, by a few tenths of an eV or, in the widest, by over 2 eV, so levels may lie further from one edge or both than is given, and one just inside the true gap may be missed. The edges' error also passes into the formation energies of charged states, and of those with a shallow or localised carrier.", "The chemical potentials rest on energies at 0 K in r²SCAN, by our DFT code, of the elements, the host and any competing phases, each relaxed within its symmetry and searched for lower magnetic states in small cells. Those phases were picked from lists of known and predicted crystals by earlier calculations and learned potentials' estimates, so one may have been missed. Unmeasured cells that seem to be only the host with a little of the guest weren't counted."], "on HSE06": ["Our DFT code then relaxed the perfect cell and seven of the defect's structures in HSE06, on the same lattice. The perfect cell's atoms moved by up to 0.01 Å, which gained 0.00 eV, and the defect's structures were given the same moves beforehand. The valence-band top and the gap of 2.64 eV are HSE06's by our DFT code for the crystal's own cell, whose atoms were relaxed likewise, but on a k-mesh and with its symmetry kept. That hardly changed the gap.", "At each structure's end our DFT code searched for a lower electronic state, with the net spin free. The atoms were held in that search, so it can miss a state that is lower only once they have moved. For the states that count it found none more than 0.03 eV lower.", "With r²SCAN, VASP also relaxed the states that are stable or nearly so in a larger supercell, of 96 atoms whose images lie 14.1 Å apart, and corrected them likewise. That changed their energies by −0.01 eV at +1, 0.00 eV at 0 and +0.03 eV at −1. HSE06 wasn't run in that cell, and its energies at those charges are given the same changes. Any other charge takes the change of the nearest one that was repeated.", "As the Fermi level rises through the gap, the defect's charge goes from +1 to 0, then −1. (+1/0) lies 0.73 eV above the valence-band top and 1.90 eV below the conduction-band bottom. (0/−1) lies 1.78 eV above the valence-band top and 0.86 eV below the conduction-band bottom.", "Counting from the valence-band top, the study from r²SCAN's energies, in the same gap, has (+1/0) at 0.76 eV; (0/−1) at 1.81 eV.", "At a charge of −1, it has 2 Zn at 1.94 to 1.97 Å, 1 Se at 1.95 Å and 1 Mg at 2.08 Å, and one Se atom has moved 1.3 Å away from it. At a charge of 0, with one unpaired electron and 66% of the atoms' spin on one N, it has 1 Se at 1.83 Å, 1 Zn at 1.93 Å and 1 Mg at 2.06 Å, and one Se atom has moved 0.8 Å away from it. At a charge of +1, with two unpaired electrons and 76% of the atoms' spin on one N and one Se, it has 1 Se at 1.73 Å, 1 Zn at 2.03 Å and 1 Mg at 2.09 Å, and one Se atom has moved 0.8 Å away from it.", "At a charge of +3 it can rearrange, but the best such structure that was found misses being stable by 0.54 eV where it comes nearest: it has 1 Se at 1.66 Å, and one Mg atom has moved 2.1 Å away from it, and two Se have formed a bond of 2.69 Å.", "The defect's own relaxation in HSE06 gained 0.09 eV at +3, 0.06 eV at +2, 0.02 eV at +1, 0.01 eV at 0, 0.02 eV at −1, 0.01 eV at −2 and 0.01 eV at −3.", "At a charge of −1 the defect can capture a hole from the valence-band top, which frees 1.78 eV. The atoms then move, by 12.3 amu^½ Å in mass-weighted distance, and give 0.96 eV to phonons, so the emission peaks at 0.81 eV. Of that relaxation, 0.11 eV is the correction for the cell's size, mostly for the ions' polarisation beyond it. The motion and its forces are only those within the cell. Any error in HSE06's gap passes into these energies. So this capture's relaxation probably includes a step from one well to another, which one pair of parabolas doesn't describe, and no phonon energy, Huang–Rhys factor, barrier or width is given. This hybrid's light, as it's calculated here, wasn't checked against measurement.", "HSE06 often makes so wide a gap too narrow, by a few tenths of an eV or, in the widest, by over 2 eV, so levels may lie further from one edge or both than is given, and one just inside the true gap may be missed.", "The search can miss holes that are trapped on separate anions, and the hybrid was given a further start for them only where its notes say so, on one choice of atoms. So a state with several holes may lie lower than any here, by some tenths of an eV or more, which would move or add levels on the valence band's side."], "on DD-RSH-CAM": ["Our DFT code then relaxed the perfect cell and seven of the defect's structures in DD-RSH-CAM, on the same lattice. The perfect cell's atoms moved by up to 0.02 Å, which gained 0.03 eV, and the defect's structures were given the same moves beforehand. The valence-band top and the gap of 3.37 eV are DD-RSH-CAM's by our DFT code for the crystal's own cell, whose atoms were relaxed likewise, but on a k-mesh and with its symmetry kept. That widened the gap by 0.01 eV. DD-RSH-CAM's share of exact exchange falls from 100% at short range to 17% at long range, which is the inverse of the crystal's electronic permittivity, and is half way between at 0.4 Å.", "At each structure's end our DFT code searched for a lower electronic state, with the net spin free. The atoms were held in that search, so it can miss a state that is lower only once they have moved. For the states that count it found none more than 0.03 eV lower.", "With r²SCAN, VASP also relaxed the states that are stable or nearly so in a larger supercell, of 96 atoms whose images lie 14.1 Å apart, and corrected them likewise. That changed their energies by −0.01 eV at +1, 0.00 eV at 0 and +0.03 eV at −1. DD-RSH-CAM wasn't run in that cell, and its energies at those charges are given the same changes. Any other charge takes the change of the nearest one that was repeated.", "As the Fermi level rises through the gap, the defect's charge goes from +3 to +1, then 0, then −1. (+3/+1) lies 0.01 eV above the valence-band top and 3.37 eV below the conduction-band bottom. It takes more than one electron at once (negative U), and there the charge +2 lies 0.28 eV higher. (+1/0) lies 1.07 eV above the valence-band top and 2.30 eV below the conduction-band bottom. (0/−1) lies 2.28 eV above the valence-band top and 1.09 eV below the conduction-band bottom.", "Counting from the valence-band top, the study from r²SCAN's energies, in HSE06's gap of 2.6 eV, has (+1/0) at 0.76 eV; (0/−1) at 1.81 eV. That puts (+1/0) 1.87 eV and (0/−1) 0.82 eV below HSE06's conduction-band bottom.", "At a charge of −1, it has 1 Se at 1.93 Å, 2 Zn at 1.94 to 1.98 Å and 1 Mg at 2.06 Å, and one Se atom has moved 1.3 Å away from it. At a charge of 0, with one unpaired electron and 73% of the atoms' spin on one N, it has 1 Se at 1.83 Å, 1 Zn at 1.94 Å and 1 Mg at 2.06 Å, and one Se atom has moved 0.8 Å away from it. At a charge of +1, with two unpaired electrons and 80% of the atoms' spin on one N and one Se, it has 1 Se at 1.73 Å, 1 Zn at 2.03 Å and 1 Mg at 2.09 Å, and one Se atom has moved 0.8 Å away from it. At a charge of +3, it has 1 Se at 1.64 Å, and one Mg atom has moved 2.1 Å away from it, and two Se have formed a bond of 2.65 Å.", "At a charge of −3 it can rearrange, but the best such structure that was found misses being stable by 0.37 eV where it comes nearest: it has 3 Zn at 1.92 Å and 1 Mg at 1.96 Å.", "The defect's own relaxation in DD-RSH-CAM gained 0.17 eV at +3, 0.10 eV at +2, 0.03 eV at +1, 0.02 eV at 0, 0.04 eV at −1, 0.02 eV at −2 and 0.03 eV at −3.", "At a charge of −1 the defect can capture a hole from the valence-band top, which frees 2.28 eV. The atoms then move, by 12.4 amu^½ Å in mass-weighted distance, and give 1.09 eV to phonons, so the emission peaks at 1.18 eV. Of that relaxation, 0.11 eV is the correction for the cell's size, mostly for the ions' polarisation beyond it. The motion and its forces are only those within the cell. Any error in DD-RSH-CAM's gap passes into these energies. So this capture's relaxation probably includes a step from one well to another, which one pair of parabolas doesn't describe, and no phonon energy, Huang–Rhys factor, barrier or width is given. This hybrid's light, as it's calculated here, wasn't checked against measurement.", "That near the valence-band top, and at so high a charge, (+3/+1) may not lie in the gap at all, given the error of the correction for the cell's size. The search stops at a charge of +3, though the defect may have more electrons to lose. So a level may be missing where the Fermi level is low.", "The search can miss holes that are trapped on separate anions, and the hybrid was given a further start for them only where its notes say so, on one choice of atoms. So a state with several holes may lie lower than any here, by some tenths of an eV or more, which would move or add levels on the valence band's side.", "At a charge of +3 it has in effect taken one Se's site in the first supercell, so the atom without a site is the host's."]}, "run_times": ["HSE06 single point, with a search for lower states, in our DFT code, 2 runs (48 to 49 atoms): 387 to 410 s each on 8 vCPUs (AMD EPYC, Intel Xeon).", "HSE06 relaxation, with a search for lower states, in our DFT code, 9 runs (48 to 49 atoms): 194 to 1,314 s each on 8 vCPUs (AMD EPYC, Intel Xeon).", "HSE06 band edges of the host in our DFT code, 2 runs (8 atoms): 24 to 25 s each on 16 vCPUs (AMD EPYC).", "HSE06 relaxation of the host's own cell in our DFT code (8 atoms): 14 s on 8 vCPUs (AMD EPYC).", "DD-RSH-CAM single point, with a search for lower states, in our DFT code, 2 runs (48 to 49 atoms): 581 to 739 s each on 8 vCPUs (AMD EPYC, Intel Xeon).", "DD-RSH-CAM relaxation, with a search for lower states, in our DFT code, 9 runs (48 to 49 atoms): 755 to 2,869 s each on 8 vCPUs (AMD EPYC, Intel Xeon).", "DD-RSH-CAM band edges of the host in our DFT code, 2 runs (8 atoms): 29 to 46 s each on 16 vCPUs (AMD EPYC).", "DD-RSH-CAM relaxation of the host's own cell in our DFT code (8 atoms): 32 s on 8 vCPUs (Intel Xeon).", "HSE06 single point of a reference in our DFT code (2 atoms): 8 s on 8 vCPUs (AMD EPYC).", "r²SCAN single point, with a search for lower states, in our DFT code, 4 runs (48 to 49 atoms): 60 to 356 s each on 8 vCPUs (Intel Xeon).", "r²SCAN single point of a reference in our DFT code (2 atoms): 3 s on 8 vCPUs (AMD EPYC).", "G₀W₀ of the host in our DFT code (8 atoms): 22 s on 16 vCPUs (Intel Xeon).", "G₀W₀ of a doped supercell in our DFT code (49 atoms): 143 s on 16 vCPUs (AMD EPYC)."]}